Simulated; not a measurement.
{"formula": "Ca3Au3Al8", "space_group": "C2/m", "property": "orbital make-up of the electronic states", "method": {"name": "r²SCAN, with Löwdin's projections of the states", "program": "our DFT code", "known_error": "In our tests on 61 crystals, our DFT code and VASP agreed within 0.05 eV on a centre and 1 point on a share nine times in ten, but another choice of orbitals often changes a share by 10 to 60% of itself, and typically moves a centre by 0.1 eV, or by 0.3 for an early metal's d and 0.7 for a metal's p."}, "notes": ["Our DFT code projects the states on free atoms' orbitals, made orthogonal by Löwdin's method, and our own script averages over energy, so counts and shares are approximate.", "A shell's centre is the mean energy of the middle 80% of its filled states, over all its element's atoms, and its marks are the means around their 10% and 90% points. Its count includes its share of the bonds, so a formally empty shell has one too.", "Energies are from the Fermi level, and states are counted down to −12 eV, or −17 for Al 3p. A shell may have gaps between its marks, so its centre is a mean and needn't be a level. Weight in a distant band can pull a mark far out, and the centre too.", "Densities of states are of both spins, and are converged to about 5%, except beside narrow peaks and in dips. Those at the Fermi level are averaged over about 0.1 eV, so beside a steep edge they take in its tail.", "The rest of the states lies in shells that aren't named, such as most elements' outer s, or in no orbital, as between the atoms. Most metals' empty p shells aren't projected on, so their neighbours' counts and shares take in part of that weight.", "The empty d shell of Ca is projected on for the shares, and not for the counts.", "The d shell of Ca is wide enough to take in part of the neighbours' states, so its weight at the Fermi level can be too high.", "These states are calculated without spin–orbit coupling, which would split Au 5d."], "structure": {"cell": {"a": 15.953, "b": 4.423, "c": 9.558, "beta": 126.26}, "sites": [["Ca", "2a", 0, 0, 0], ["Ca", "4i", 0.2891, 0, 0.2899], ["Au", "2c", 0, 0, 0.5], ["Au", "4i", 0.3503, 0, 0.9927], ["Al", "4i", 0.1396, 0, 0.4253], ["Al", "4i", 0.1472, 0, 0.8656], ["Al", "4i", 0.3433, 0, 0.7119], ["Al", "4i", 0.5005, 0, 0.677]], "relaxed_in": "r²SCAN", "starting_structure": "a calculated one from the Alexandria database"}, "values": {"filled_shells": {"Au 5d": {"electrons_per_atom": 9.6, "centre_eV": -5.66, "lower_mark_eV": -6.6, "upper_mark_eV": -4.5}, "Al 3p": {"electrons_per_atom": 2.5, "centre_eV": -3.27, "lower_mark_eV": -7.3, "upper_mark_eV": -0.6}}, "states_at_the_fermi_level_per_eV_per_atom": 0.27, "mean_states_per_eV_per_atom_in_ranges_from_the_fermi_level": {"−1.5 to 0 eV": 0.37, "−0.3 to 0 eV": 0.32, "0 to 0.3 eV": 0.27, "0 to 1.5 eV": 0.33}, "shares_at_the_fermi_level_percent": {"Al 3p": 52, "Ca 3d": 23, "Au 5d": 5, "the rest": 19}, "states_at_the_fermi_level_per_eV_per_atom_of_its_element": {"Ca 3d": 0.3, "Au 5d": 0.067, "Al 3p": 0.25}}, "ground_state": {"method": "r²SCAN", "program": "our DFT code", "energy_above_hull_meV_per_atom": 49, "magnetic_order": "none"}, "notes_on_the_results": {"notes": ["Within 1.5 eV of the Fermi level the density of states, per eV and atom and averaged over about 0.1 eV, is highest (0.42) at −1.15 eV. Within 1.5 eV of the Fermi level it is lowest (0.24) at +0.45 eV."]}, "run_times": {"this_property": ["Our DFT code, r²SCAN single point with density of states, 2 runs (14 atoms, 9×9×9 k-mesh, 16×16×16 k-mesh for the density of states): 2.1 min each on 16 vCPUs (AMD EPYC).", "Of these, the runs added for the analysis of the shells (methods run: r²SCAN) used 34 vCPU-minutes.", "Of these, the runs added for the analysis of the Fermi level (methods run: r²SCAN) used 34 vCPU-minutes.", "A calculation may also rest on runs that weren't added for it."]}}